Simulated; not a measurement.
{"title": "Selective deposition: binding and first reactions of NMe₃ [trimethylamine] on methylated amorphous SiO₂ (a model of SiOCH), with 2.8 Si–CH₃ and 1.4 OH per nm²", "series": [{"series": "Selective deposition: NMe₃ [trimethylamine] on each surface", "what_changes": "the surface"}, {"series": "Selective deposition: each inhibitor on methylated amorphous SiO₂ (a model of SiOCH), with 2.8 Si–CH₃ and 1.4 OH per nm²", "what_changes": "the inhibitor"}], "method": {"slab": "The slab was cut from a glass that the learned potential PET-MAD-S 1.6 quenched from the melt, and that r²SCAN+rVV10 relaxed to zero stress. Its lower part is held, and the cut bonds there are capped with H or OH. That potential chose which silanols to condense, and CH₃ then took the place of four of the six OH that were left. One OH lies in the open, and the other is sheltered, on a Si that also bears a CH₃. r²SCAN+rVV10 relaxed that, and found none of a learned potential's annealed forms lower. For this record DFT relaxed all but the 34 held atoms of the slab's 109 (Si₂₉C₄H₂₀O₅₆), in a periodic cell of 12.05 by 12.04 Å at 91° (1.45 nm²) that is 30 Å high.", "dft": "Plane-wave PAW DFT, with a cutoff of 540 eV (around which the plane waves fade out), the Γ point alone, Gaussian smearing of 0.01 eV and a dipole correction. Each gas is one molecule in a box, at the same cutoff. Structures were converged on r²SCAN+rVV10's own forces, to 0.03 eV/Å unless a doubt says otherwise, by our optimiser, in which a learned potential only chooses the next point. Each energy is then a single point with a search for lower electronic states, magnetic ones included. The values in HSE06-D3(BJ), optB88-vdW, rev-vdW-DF2 and ωB97M-V are such single points on r²SCAN+rVV10's structures, and not those methods' own minima or saddles.", "search_for_poses": "Poses of the whole molecule were proposed by the learned potential PET-MAD-S 1.6.0 and another learned potential, from 240 starts and by brief heating. DFT relaxed 6 of the lowest. The bound state is the lowest that stayed whole, of those and of the reactions' own starts, and a lower one may exist.", "search_for_reactions": "None of the sorts of reaction that we search suits this molecule and face, so only its binding was calculated. That doesn't show that it can't react.", "states": "All of these are r²SCAN+rVV10's, unless a key names another method. An atom's number is its place in the cell, and a bonded neighbour is any atom within about 1.3 times the sum of the covalent radii, which at a saddle can be a mere contact. An imaginary wavenumber is from DFT's curvature along a direction that the optimiser's model gave, so its size is a lower limit. A slab's gap and edges are those of the whole thin slab at its k-points, surface states and underside included, so they aren't the material's own. Where a molecule has no bound empty level, its LUMO is a state of its box. The dipole is the whole cell's, and is positive where its positive end is on top. Positions are those of the molecule and the atoms that hold it, with the vacuum along +z."}, "known_errors": ["This method's transition states missed our check against measurements: r²SCAN+rVV10 put 18 of 19, mostly of small molecules on silicon and metals, lower against the gas than experiments do, and was off by 0.38 eV on average (76% of their mean size, or 3.7 decades in a rate at 250 °C), and rev-vdW-DF2 by 0.30 eV (59%). A second check judged r²SCAN+rVV10's mean errors by pass marks that we fixed beforehand. Its measurements are mostly of small molecules, and its desorptions mostly of weakly bound ones, near 200 K. The 55 free-energy barriers to desorption from metals were 22% off, mostly too high, which passes, but is no better than guessing one value for all (rev-vdW-DF2 was 30% off, mostly too low, and misses). Without Au and Ag r²SCAN+rVV10's error is 32%, which would miss. The 31 on bare oxides and graphite were 18% off, which passes (rev-vdW-DF2 was 29% off, and misses). The 20 prefactors of desorption were 1.5 decades off, mostly too high, which only just passes, but is no better than guessing one value for all. The 16 free-energy barriers to a first reaction on metals were 26% off, mostly too low, which misses (rev-vdW-DF2 was 26% off, mostly too low, and misses). The 14 free-energy barriers to a layer's decomposition on metals were 51% off, mostly too high, which misses, and is no better than guessing one value for all (rev-vdW-DF2 was 50% off, and misses). The worst was four times too high, in a perfect layer that left its fragments no free site, and 3 more layers gave no value. The 10 chances that a precursor reacts at a collision were 4.2 decades off, too high in 8, which misses, and is no better than guessing one value for all (rev-vdW-DF2 was 4.0 decades off, too high in 8, and misses). About half of those references are our estimates from the dose that saturates a face, whereas the calculation is for its best site. The 12 chances that H₂ or CH₄ reacts at a collision with a metal were 1.6 decades off, too high in 12, which passes (rev-vdW-DF2 was 1.0 decades off, too high in 10, and passes). The 43 full layers' densities were 27% off, which misses. On metals the outcome was right for 42 of 43 molecules that react on heating, and 18 of 27 that leave whole, which misses. Another 5 of its slowest cases hadn't ended. No rate was checked for a precursor of Mo, Ru or Hf, on a native oxide, or for any precursor on a layer.", "In r²SCAN+rVV10, 39 bound states moved by 0.02 eV on average (1% of the binding), and by 0.2 eV at most. The tops of 34 fastest reactions moved by 0.11 eV (11% of the barrier): four were lower by 0.1 to 0.5 eV, and three were higher, the worst by 0.8 and 1.2 eV. Once a slower reaction's top fell by 0.5 eV, which made it the fastest. Both searches share their potentials and their rules for sites, so they can miss the same path.", "Outside the rates, energies are electronic ones, extrapolated to no smearing, with no zero-point, thermal or entropy terms and no spin–orbit coupling. They hold for this slab and coverage, and the slab's size wasn't varied for this case.", "The face is one ideal slab, without steps, defects or impurities other than any that its description names, and it carries one such molecule in each cell.", "These are calculated steps on ideal slabs, and no forecast of whether or where a film grows, even where the methods agree. A rule that we built on such steps called 22 of 50 published cases of selective deposition rightly (44%), where always saying “no selectivity” gets 25.", "The SiOCH slab may not be in its lowest form. "], "doubts": ["This is one patch of 1.5 nm² of one glass, whose sites differ from each other and from other patches'. It has strained small rings, and hollows about 5 Å deep. Its methyls are all on top, where a real low-k film also has them inside, and often pores."], "binding": {"value": {"quantity": "adsorption energy, which is negative where it binds. With its sign turned it's the barrier to desorption, if none lies in the way of adsorption", "eV": {"r²SCAN+rVV10": -0.8, "HSE06-D3(BJ)": -0.83, "optB88-vdW": -0.92, "rev-vdW-DF2": -0.78, "ωB97M-V": -0.76}, "agreement": "The slab's 5 methods with dispersion agree on the sign, and span 0.16 eV, or 20% of r²SCAN+rVV10's value."}, "relaxed_poses_above_the_lowest_in_r²SCAN+rVV10_eV": "0.00, 0.05, 0.06, 0.08, 0.32, 0.33. These are the relaxations' own energies, before any search for a lower magnetic state.", "held_by": "1 hydrogen bond between its N and the face's H", "shortest_distances_Å": {"its N to the face's H": 1.62}, "states": {"the surface alone": {"bonded_neighbours_Å": {"O106": "H107 0.96, Si71 1.62", "H107": "O106 0.96"}, "bader_charges_e": {"O106": -1.43, "H107": 0.61}, "gap_eV": {"r²SCAN+rVV10": 6.29, "HSE06-D3(BJ)": 7.33}, "band_edges_from_the_vacuum_eV": {"r²SCAN+rVV10": {"highest_filled": -7.73, "lowest_empty": -1.43}, "HSE06-D3(BJ)": {"highest_filled": -8.57, "lowest_empty": -1.24}}, "dipole_e_Å": -0.13}, "the free molecule": {"bonded_neighbours_Å": {"N111": "C110 1.45, C113 1.45, C112 1.45"}, "bader_charges_e": {"N111": -1.03}, "homo_lumo_gap_eV": {"r²SCAN+rVV10": 4.96, "HSE06-D3(BJ)": 5.37}}, "the bound molecule": {"bonded_neighbours_Å": {"O106": "H107 1.02, Si71 1.59", "H107": "O106 1.02", "N111": "C113 1.46, C110 1.46, C112 1.46"}, "bader_charges_e": {"O106": -1.53, "H107": 0.64, "N111": -1.06, "sum over the atoms from the gas": 0.09}, "gap_eV": {"r²SCAN+rVV10": 4.84, "HSE06-D3(BJ)": 5.75}, "dipole_e_Å": 0.1}}, "vibrations": {"method": "r²SCAN+rVV10, harmonic, with imaginary wavenumbers written as negative", "moving_atoms": "C3H10N", "zero_point_energy_less_the_reactants_eV": 0.04, "wavenumbers_per_cm": [3140, 3129, 3126, 3077, 3075, 3071, 2963, 2952, 2950, 2513, 1504, 1502, 1501, 1478, 1476, 1474, 1470, 1432, 1430, 1293, 1285, 1229, 1185, 1128, 1094, 1061, 1046, 1039, 1009, 832, 435, 424, 419, 277, 267, 229, 108, 86, 77, 68, 50, 30]}, "positions_Å": "Si71 10.33 0.71 14.55; O106 11.08 0.91 15.93; H107 12.08 0.99 16.12; C110 13.17 2.11 17.92; N111 13.53 1.24 16.80; C112 14.51 1.89 15.94; C113 14.04 -0.03 17.30; H114 12.78 3.05 17.53; H115 12.39 1.63 18.51; H116 14.03 2.33 18.56; H117 14.80 1.22 15.13; H118 15.42 2.16 16.49; H119 14.08 2.80 15.51; H120 13.26 -0.51 17.90; H121 14.94 0.10 17.91; H122 14.28 -0.69 16.46"}, "rates": {"about": "Rates are by transition-state theory, from each named method's energies on r²SCAN+rVV10's structures, with a value for each temperature. The spread is the range of the methods' logarithms. rev-vdW-DF2 and optB88-vdW are close kin, so their agreement shows little. Gases are ideal, with their translation, rigid rotation, symmetry number and spin. Calculated vibrations are r²SCAN+rVV10's harmonic ones, of the whole molecule and of the surface's light atoms that it engages. A small imaginary one counts as real, and any under 50 cm⁻¹ is raised to that. Every site is taken to cover 0.2 nm², to match the calculated one, to ignore its neighbours and to trap each molecule that strikes it while it's empty. Desorption follows from that by detailed balance. “At once” marks a constant over kT/h, about 10¹³ s⁻¹, where this theory fails and no spread is given. Tunnelling, other conformers and a weakly bound molecule's free gliding are left out, so the spread isn't the whole error. These are single steps on an ideal face, and not rates of growth.", "celsius": [150, 250, 350, 450], "gas_pressure_Pa": 10, "log10_collisions_with_a_site_per_second": [4.5, 4.5, 4.4, 4.4], "the_whole_molecule": {"vibrations": "calculated", "entropy_of_adsorption_J_per_mol_K_at_250_C_and_1_bar": -152, "desorption": {"log10_prefactor_per_second_at_250_C": 16.2, "arrhenius_activation_energy_eV_at_250_C": {"r²SCAN+rVV10": 0.7, "rev-vdW-DF2": 0.68, "optB88-vdW": 0.82, "HSE06-D3(BJ)": 0.73, "ωB97M-V": 0.66}, "log10_rate_constant_per_second": {"r²SCAN+rVV10": [7.9, 9.5, 10.5, 11.3], "rev-vdW-DF2": [8.1, 9.6, 10.7, 11.4], "optB88-vdW": [6.4, 8.3, 9.5, 10.4], "HSE06-D3(BJ)": [7.4, 9.1, 10.2, 11.0], "ωB97M-V": [8.3, 9.8, 10.8, 11.5], "spread": [1.9, 1.5, 1.3, 1.1]}}, "log10_share_of_sites_taken_if_it_did_not_react": {"r²SCAN+rVV10": [-3.4, -5.0, -6.1, -6.9], "rev-vdW-DF2": [-3.6, -5.2, -6.2, -7.0], "optB88-vdW": [-1.9, -3.8, -5.1, -6.0], "HSE06-D3(BJ)": [-2.9, -4.6, -5.8, -6.6], "ωB97M-V": [-3.7, -5.3, -6.4, -7.1], "spread": [1.8, 1.5, 1.3, 1.1]}}}, "run_times": ["placing of the adsorbate's starts, by geometry alone: 3 s on 4 vCPUs (AMD EPYC).", "relaxations with a learned potential, and not DFT, 2 runs (122 atoms): 1 to 37 s each on one shared H100.", "anneals by molecular dynamics, and relaxations with a learned potential, and not DFT (122 atoms): 27 s on one shared H100.", "search for poses with the learned potential PET-MAD-S 1.6.0 and D3 (122 atoms): 2,303 s on 16 vCPUs (AMD EPYC).", "r²SCAN+rVV10 relaxation, with the learned potential PET-MAD choosing the steps, 8 runs (109 to 122 atoms): 37 to 141 s each on 16 vCPUs (AMD EPYC, Intel Xeon).", "r²SCAN+rVV10 single point, with a search for lower electronic states, 3 runs (109 to 122 atoms): 43 to 94 s each on 16 vCPUs (AMD EPYC, Intel Xeon).", "r²SCAN+rVV10 relaxation of a molecule in the DFT code, with the learned potential PET-MAD choosing the steps (13 atoms): 44 s on 8 vCPUs (AMD EPYC).", "r²SCAN+rVV10 single point of a molecule in the DFT code, with a search for lower electronic states (13 atoms): 42 s on 8 vCPUs (AMD EPYC).", "r²SCAN+rVV10 force constants by finite differences in the DFT code, 2 runs (109 to 122 atoms): 58 to 1,265 s each on 16 vCPUs (AMD EPYC).", "r²SCAN+rVV10 force constants by finite differences in the DFT code (13 atoms): 787 s on 8 vCPUs (Intel Xeon).", "rev-vdW-DF2 single point, with a search for lower electronic states, 2 runs (109 to 122 atoms): 36 to 55 s each on 16 vCPUs (AMD EPYC).", "optB88-vdW single point, with a search for lower electronic states, 2 runs (109 to 122 atoms): 33 to 44 s each on 16 vCPUs (AMD EPYC).", "HSE06-D3(BJ) single point, with a search for lower electronic states, 2 runs (109 to 122 atoms): 13 to 15 s each on one H200.", "ωB97M-V single point, with a search for lower electronic states, 2 runs (109 to 122 atoms): 24 to 31 s each on one H200.", "rev-vdW-DF2 single point of a molecule in the DFT code, with a search for lower electronic states (13 atoms): 29 s on 8 vCPUs (Intel Xeon).", "optB88-vdW single point of a molecule in the DFT code, with a search for lower electronic states (13 atoms): 47 s on 8 vCPUs (Intel Xeon).", "HSE06-D3(BJ) single point of a molecule in the DFT code, with a search for lower electronic states (13 atoms): 42 s on 8 vCPUs (Intel Xeon).", "ωB97M-V single point of a molecule in the DFT code, with a search for lower electronic states (13 atoms): 172 s on 8 vCPUs (Intel Xeon)."]}